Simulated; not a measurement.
{"formula": "Ti2VTe4", "space_group": "Cm", "property": "magnetic ground state among collinear orders", "method": {"name": "r²SCAN", "program": "dft", "known_error": "On insulators without a U in our tests, it told rightly whether a magnet has a net moment or is an antiferromagnet in 124 of 135, missed measured ordered moments by 0.4 μB on average, and gave an order to 9 of 22 that really have none. Its competing phases and elements may have used any of our builds. Put on one zero, their energies agreed within 0.13 meV per atom in nine of ten, but about one magnetic run in fifty ended in another state."}, "notes": ["The moments are spins alone, and a site's is that within a sphere whose radius is about 0.4 of its atom's shortest bond.", "A label such as Ti1 counts that element's sites, in the structure's order.", "The values with spin–orbit coupling rest on a further run, with no atom moved and the spins started along c. All the others leave it out."], "caution": "Some of these results are doubtful; see the notes after them.", "values": {"magnetic_order": "antiferromagnetic", "kind_of_order_is_decided_in_this_method": false, "net_moment_μB_per_formula_unit": 0.0, "site_moments_μB": {"Ti1": [0.47, -0.47], "Ti2": [1.0, -1.0], "V": [2.33, -2.33]}, "with_spin_orbit": {"sizes_of_spin_moments_μB": {"Ti": {"from": 0.48, "to": 1.01}, "V": 2.33}}, "without_it_on_the_same_k_points": {"sizes_of_spin_moments_μB": {"Ti": {"from": 0.47, "to": 1.0}, "V": 2.33}}, "list_of_orders": [{"order": "the ground state's order (spins opposed in none of the Ti1–Ti2 pairs at 3.20 Å, all of the Ti2–V pairs at 3.27 Å, half of the Ti1–V pairs at 3.61 Å, half at 4.44 Å, half of the Ti2–V pairs at 5.22 Å and none of the Ti1–V pairs at 6.32 Å)", "energy_meV_per_magnetic_atom": -36}, {"order": "spins opposed in none of the Ti1–Ti2 pairs at 3.20 Å, all of the Ti2–V pairs at 3.27 Å, all of the Ti1–V pairs at 3.61 Å, all at 4.44 Å, all of the Ti2–V pairs at 5.22 Å and all of the Ti1–V pairs at 6.32 Å", "energy_meV_per_magnetic_atom": -31}, {"order": "spins opposed in none of the Ti1–Ti2 pairs at 3.20 Å, all of the Ti2–V pairs at 3.27 Å, half of the Ti1–V pairs at 3.61 Å, half at 4.44 Å, half of the Ti2–V pairs at 5.22 Å and all of the Ti1–V pairs at 6.32 Å", "energy_meV_per_magnetic_atom": -31}, {"order": "spins opposed in all of the Ti1–Ti2 pairs at 3.20 Å, none of the Ti2–V pairs at 3.27 Å, all of the Ti1–V pairs at 3.61 Å, none at 4.44 Å, all of the Ti2–V pairs at 5.22 Å and none of the Ti1–V pairs at 6.32 Å", "energy_meV_per_magnetic_atom": -5.4}, {"order": "parallel spins on Ti2 and V with Ti1 opposed", "energy_meV_per_magnetic_atom": 0}]}, "structure": {"cell": {"a": 14.439, "b": 3.96, "c": 7.018, "beta": 118.48}, "sites": [["Ti", "2a", 0, 0, 0], ["Ti", "2a", 0.2417, 0, 0.2805], ["V", "2a", 0.496, 0, 0.5645], ["Te", "2a", 0.1318, 0, 0.8289], ["Te", "2a", 0.3627, 0, 0.7421], ["Te", "2a", 0.612, 0, 0.323], ["Te", "2a", 0.8785, 0, 0.2499]], "relaxed_in": "r²SCAN", "starting_structure": "a calculated one from the Materials Project"}, "ground_state": {"method": "r²SCAN", "program": "dft", "energy_above_hull_meV_per_atom": 28}, "notes_on_the_results": {"notes": ["By their coarse meshes of k-points, the list's energies can be several meV off.", "The crystal lies 28 meV per atom above another structure of this formula, one from the Materials Project in space group C2/m.", "The magnetic order is undecided, since the lowest states are too close to rank with confidence. One of them has a net moment of 5.0 μB per formula unit, and the values are for another. Spins are opposed in all of the Ti2–V pairs at 3.24 Å and in all of the Ti2–Ti2 pairs at 3.96 Å. The spins form (110) layers 1.0 to 2.8 Å apart, two up and two down.", "This is the lowest state found from 14 collinear starts. The list's distances and energies, per magnetic atom, are from rougher runs with fewer k-points, on the structure relaxed from parallel spins. With the two compared states relaxed and with the full k-points, this state lies 3.5 meV per magnetic atom below parallel spins. The list leaves out further states, from −30 up. The atoms that count as magnetic here are half of the Ti and all of the V.", "In its magnetic order, a distortion strains the crystal by up to 0.4% and shifts atoms by up to 0.02 Å, which is averaged out in the structure that is given.", "The list's differences are far larger than the final runs', so its states probably have other fillings of the orbitals, and those differences aren't couplings of the spins.", "Calculated moments can open a gap as narrow as this crystal's in one that is really a metal, as r²SCAN's do in TaSe₂, though a real gap may also be wider."]}}